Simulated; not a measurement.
{"formula": "Sr15Pd5O24", "space_group": "C2", "property": "band gap", "method": {"name": "HSE06, without phonons or spin–orbit coupling", "program": "dft", "known_error": "In our one test on a magnet of a 4d or 5d metal HSE06's gap was about 2 eV wider than the measured one, and in 44 magnetic insulators of 3d metals it missed by 0.7 eV on average."}, "notes": ["Excitations within a partly filled d shell can absorb light far below this gap.", "The remaining notes are on the crystal's structure and ground state.", "r²SCAN can choose the wrong magnetic order, or give one to a crystal that really has none."], "structure": {"cell": {"a": 9.665, "b": 9.69, "c": 13.671, "beta": 90.2}, "sites": [["Sr", "2a", 0, 0, 0], ["Sr", "2a", 0, 0.3679, 0], ["Sr", "2b", 0, 0.0091, 0.5], ["Sr", "4c", 0.0031, 0.8697, 0.2493], ["Sr", "4c", 0.0039, 0.2392, 0.256], ["Sr", "4c", 0.1818, 0.5493, 0.3202], ["Sr", "4c", 0.1831, 0.6847, 0.5639], ["Sr", "4c", 0.1833, 0.5541, 0.8151], ["Sr", "4c", 0.186, 0.684, 0.0666], ["Pd", "2b", 0, 0.3703, 0.5], ["Pd", "4c", 0.2479, 0.3693, 0.6233], ["Pd", "4c", 0.2493, 0.8688, 0.8741], ["O", "4c", 0.0673, 0.4712, 0.6441], ["O", "4c", 0.0708, 0.4743, 0.157], ["O", "4c", 0.071, 0.7629, 0.9046], ["O", "4c", 0.0725, 0.7652, 0.4038], ["O", "4c", 0.1313, 0.2038, 0.5842], ["O", "4c", 0.1372, 0.1968, 0.0898], ["O", "4c", 0.1363, 0.0405, 0.8376], ["O", "4c", 0.1399, 0.0401, 0.3394], ["O", "4c", 0.2353, 0.4316, 0.4822], ["O", "4c", 0.2388, 0.8024, 0.7323], ["O", "4c", 0.242, 0.4352, 0.9829], ["O", "4c", 0.2469, 0.8045, 0.2341]], "relaxed_in": "r²SCAN", "starting_structure": "a calculated one from the Alexandria database"}, "values": {"band_gap_eV": 2.82, "gap_type": null, "least_direct_gap_eV": null}, "ground_state": {"method": "r²SCAN", "program": "dft", "energy_above_hull_meV_per_atom": 21, "band_gap_eV": 1.42, "magnetic_order": "antiferromagnetic"}, "notes_on_the_results": {"notes": ["Whether the gap is direct is left open, since the calculated cell, of 88 atoms, is nearly 4 copies of a smaller one, whose bands it folds together.", "The remaining notes are on the crystal's structure and ground state.", "Another structure of this formula, one from the Materials Project in space group C2 too but with its atoms arranged differently, lies 18 meV per atom below the crystal."]}, "run_times": {"this_property": ["HSE06 single point with band energies (88 atoms, 6 k-points, bands at 2 k-points, spin-polarised): 5.3 min on 32 vCPUs (Intel Xeon)."]}}